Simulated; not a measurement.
{"formula": "Al2SbAs", "space_group": "P-4m2", "property": "self-trapping of a carrier as a small polaron", "of": {"carrier": "hole"}, "method": {"name": "r²SCAN+rVV10 supercell at one k-point, searched from several distortions in PBEsol, with the carrier's self-interaction avoided by taking its energy from an orbital of the distorted, neutral cell and its forces from a run with a twentieth of it", "program": "VASP 6.6.1, with our DFT code for the permittivities", "known_error": "In 34 cases in oxides and halides, of which only three were free holes, it agreed with measurement on whether a carrier traps itself."}, "notes": ["A starting distortion around a single atom was calculated for Sb and As, and for no other element.", "The values leave out spin–orbit coupling.", "The remaining notes are on the crystal's structure and ground state.", "Without spin–orbit coupling, a narrow gap in r²SCAN+rVV10 of a compound of Sb, Te, Hg or Tl can be too wide as well as too narrow.", "With spin–orbit coupling a gap in r²SCAN+rVV10 is usually too narrow, so it needn't be nearer the real one than the gap without."], "structure": {"cell": {"a": 4.177, "c": 5.92}, "sites": [["Al", "2g", 0, 0.5, 0.2692], ["Sb", "1a", 0, 0, 0], ["As", "1c", 0.5, 0.5, 0.5]], "relaxed_in": "r²SCAN+rVV10", "starting_structure": "an ordered model of a disordered alloy, made by putting other elements into a structure from the Materials Project or the Crystallography Open Database and relaxing it with the learned potential PET-OMat"}, "values": {"trapping_energy_eV": 0.0}, "ground_state": {"method": "r²SCAN+rVV10", "program": "our DFT code", "energy_above_hull_meV_per_atom": 37, "magnetic_order": "none"}, "repeats": [{"of": "the study of self-trapping", "report": ["Self-trapping wasn't repeated, since no localised state was found."]}], "notes_on_the_results": {"notes": ["The supercell has 48 atoms, and its images lie 11.1 Å apart. In that cell, at one mean-value k-point, away from Γ, VASP relaxed two starting distortions with PBEsol, in which none bound the hole, and then the likeliest of them with r²SCAN+rVV10. In r²SCAN+rVV10, at that k-point, the undistorted cell's highest filled orbital is 67% on Sb, 17% on As and 16% on Al, counting only what lies within spheres about the atoms.", "No self-trapped hole was found. From the likeliest starting structure it spread too far to count as localised in both functionals, even when the forces that it exerts on the atoms were artificially increased. So the trapping energy is given as 0. A large polaron, wider than the cell, isn't ruled out."]}, "run_times": {"this_property": ["Our DFT code, r²SCAN single point, 2 runs (4 atoms): 5 s (96 k-points) and 9 s (392 k-points) on 4 vCPUs (AMD EPYC).", "Our DFT code, r²SCAN single point with band energies, 2 runs (4 atoms, 96 k-points): 5 s (bands at 78 k-points) and 5 s (bands at 14 k-points) on 4 vCPUs (AMD EPYC).", "Our DFT code, r²SCAN DFPT Γ-point phonons, permittivity and Born charges with their ground state (4 atoms, 216 k-points, 1,000-point k-mesh for the density and further k-points of its own for the field's response): 54 s on 4 vCPUs (AMD EPYC)."]}}